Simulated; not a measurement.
{"material": "amorphous Ga₀.₈Ta₀.₂O₁.₇ on InAs", "family": "amorphous insulators on silicon, germanium and other cubic channels", "design": {"channel": "InAs", "host": "Ga", "guest": "Ta", "share": 0.2, "nitrogen": 0}, "what": "one cell of amorphous Ga₀.₈Ta₀.₂O₁.₇", "formula": "Ga35Ta9O75", "method": "Quenched from the melt with the learned potential PET-MAD, which also gave the vibrations, and relaxed with its cell in r²SCAN (our DFT code). The gap with vibrations is from one snapshot, so its difference from the gap at rest is noisy. A gap is at Γ. It passes over one filled level for every 20 anions, and up to as many empty ones that are spread over fewer than ten atoms. The optical permittivity is from r²SCAN in VASP.", "check_against_measurements": {"summary": "This method failed its check, against internal photoemission from one group on 12 channels and photoemission from seven groups on silicon. Between channels, a change in the insulator's conduction edge over the channel's valence edge was 0.68 eV off (root mean square), where 0.5 was allowed and predicting no change gives 0.70. A change of insulator was 0.69 eV off for electrons, against 0.64, and 0.87 for holes, against 0.92. Without silica, both were about twice as far off as predicting no change. Against internal photoemission, the conduction edges of insulators other than silica lay 0.5 eV too low on silicon, on average, and 0.5 eV too high on germanium. Barriers for holes were 0.7 eV too high on average, and Al₂O₃'s and HfO₂'s on silicon 0.9 to 2.3 eV too high. Nine of the alloy channels weren't compared, SiGe among them. The channel's gap, which the barrier for electrons subtracts, is unchecked, as are the density, the permittivity and the bonds.", "properties": {}}, "caveats": ["By our own rule, a cell is partly crystallised if its cations' strongest Bragg peak is over half a perfect crystal's. Glassy ones have 0.15 to 0.4 of it, and some lie between.", "The hybrid's gaps of these glasses can miss those of real films by about 2 eV either way. Silica's is 9.9 eV against a measured 8.9 (Afanas'ev and Stesmans, 2000)."], "quench_ps": 13.8, "partly_crystallised": false, "density_g_cm3": 5.326, "optical_permittivity_zz": 3.34, "gap_ev": {"r2scan": 3.168, "hse06": 4.342, "dielectric_dependent_pbe0": 5.59, "dielectric_dependent_pbe0_with_vibrations": 5.387}, "cations": {"Ga": {"anions_around": 4.343, "median_bond_angstrom": 1.872}, "Ta": {"anions_around": 5.222, "median_bond_angstrom": 1.925}}, "largest_force_left_ev_angstrom": 0.031, "structure_from_learned_potential": {"lattice_angstrom": [[11.786, 0.0, 0.0], [0.0, 11.786, 0.0], [0.0, 0.0, 11.786]], "sites_fractional": [["O", 0.57, 0.5024, 0.0874], ["O", 0.4677, 0.1753, 0.758], ["O", 0.6365, 0.6076, 0.843], ["O", 0.793, 0.6252, 0.6682], ["Ga", 0.3161, 0.1849, 0.7232], ["Ga", 0.3479, 0.748, 0.585], ["Ga", 0.1056, 0.3048, 0.2488], ["Ga", 0.4738, 0.3579, 0.3213], ["O", 0.7112, 0.5772, 0.4467], ["O", 0.8266, 0.0268, 0.8574], ["O", 0.2201, 0.9906, 0.077], ["Ga", 0.3391, 0.9065, 0.1549], ["Ta", 0.0004, 0.3607, 0.473], ["O", 0.9947, 0.1928, 0.1995], ["Ga", 0.6819, 0.3883, 0.1187], ["Ga", 0.7413, 0.6923, 0.9281], ["Ga", 0.7616, 0.3353, 0.6546], ["O", 0.5774, 0.6408, 0.2862], ["O", 0.4484, 0.6731, 0.9754], ["Ga", 0.4342, 0.0772, 0.343], ["O", 0.2983, 0.0539, 0.4166], ["Ga", 0.1125, 0.0506, 0.6876], ["O", 0.9985, 0.0249, 0.0366], ["Ga", 0.8884, 0.3792, 0.9142], ["O", 0.1745, 0.6088, 0.3187], ["O", 0.0775, 0.0045, 0.5342], ["Ga", 0.7629, 0.9087, 0.747], ["O", 0.0204, 0.1692, 0.7431], ["O", 0.1558, 0.2923, 0.4021], ["O", 0.0435, 0.9434, 0.7947], ["O", 0.7374, 0.41, 0.9612], ["O", 0.4069, 0.3321, 0.1745], ["O", 0.4124, 0.7666, 0.7265], ["Ga", 0.0963, 0.0669, 0.161], ["O", 0.3379, 0.3405, 0.5729], ["O", 0.4051, 0.5031, 0.7342], ["O", 0.2524, 0.8664, 0.5628], ["O", 0.3637, 0.1674, 0.982], ["O", 0.4474, 0.779, 0.4662], ["Ga", 0.5754, 0.6772, 0.4479], ["Ga", 0.276, 0.2245, 0.4754], ["Ga", 0.2755, 0.6987, 0.2473], ["O", 0.1787, 0.4006, 0.1445], ["Ta", 0.5322, 0.6551, 0.1212], ["O", 0.0904, 0.798, 0.4091], ["O", 0.9947, 0.5472, 0.4894], ["O", 0.4449, 0.4742, 0.4172], ["O", 0.4804, 0.8217, 0.1668], ["Ga", 0.6162, 0.904, 0.213], ["O", 0.2403, 0.061, 0.7966], ["Ga", 0.0877, 0.3155, 0.7494], ["Ga", 0.8673, 0.1723, 0.8], ["Ta", 0.192, 0.9279, 0.4306], ["O", 0.8628, 0.9865, 0.3932], ["O", 0.7179, 0.8343, 0.3095], ["O", 0.2193, 0.7244, 0.8765], ["O", 0.5215, 0.0336, 0.5762], ["O", 0.6195, 0.3822, 0.2794], ["Ga", 0.1397, 0.7214, 0.011], ["Ga", 0.123, 0.4442, 0.0038], ["O", 0.9511, 0.661, 0.2386], ["Ta", 0.9185, 0.5563, 0.1187], ["O", 0.9507, 0.4032, 0.0716], ["Ga", 0.5369, 0.9092, 0.4925], ["O", 0.8593, 0.6094, 0.9869], ["O", 0.3837, 0.9121, 0.9396], ["O", 0.9476, 0.2124, 0.4661], ["O", 0.4866, 0.3706, 0.9076], ["O", 0.663, 0.7184, 0.0603], ["Ga", 0.3253, 0.4574, 0.1245], ["O", 0.2791, 0.4778, 0.9723], ["O", 0.2861, 0.6076, 0.5543], ["O", 0.781, 0.5062, 0.1918], ["Ga", 0.2825, 0.0335, 0.9404], ["Ga", 0.3439, 0.1891, 0.1376], ["O", 0.3754, 0.5896, 0.1887], ["O", 0.2466, 0.3065, 0.7985], ["Ga", 0.6805, 0.5198, 0.3108], ["O", 0.8885, 0.7261, 0.456], ["O", 0.088, 0.0121, 0.3119], ["O", 0.2511, 0.7676, 0.1077], ["O", 0.8121, 0.8186, 0.8676], ["O", 0.6511, 0.8031, 0.5187], ["Ga", 0.6481, 0.5827, 0.6846], ["Ga", 0.6737, 0.0229, 0.9492], ["O", 0.8408, 0.4022, 0.5357], ["Ta", 0.7974, 0.8555, 0.449], ["Ga", 0.5933, 0.0931, 0.6972], ["Ga", 0.8433, 0.5735, 0.5349], ["Ga", 0.3463, 0.42, 0.8454], ["O", 0.5528, 0.9795, 0.3492], ["O", 0.7423, 0.2519, 0.1477], ["O", 0.6345, 0.169, 0.9361], ["Ta", 0.3695, 0.767, 0.877], ["Ga", 0.8828, 0.23, 0.1039], ["O", 0.5315, 0.5963, 0.5823], ["O", 0.8106, 0.9186, 0.6063], ["Ga", 0.6181, 0.4496, 0.8715], ["O", 0.8983, 0.2244, 0.9496], ["O", 0.001, 0.411, 0.3159], ["O", 0.4114, 0.0559, 0.1886], ["O", 0.2233, 0.1523, 0.6069], ["O", 0.8734, 0.3336, 0.763], ["Ga", 0.4953, 0.2142, 0.9093], ["Ta", 0.3902, 0.4905, 0.571], ["O", 0.0473, 0.4083, 0.8733], ["O", 0.6816, 0.9639, 0.0869], ["O", 0.6443, 0.4222, 0.7129], ["Ta", 0.9572, 0.9254, 0.9219], ["O", 0.4189, 0.2268, 0.3853], ["O", 0.0094, 0.7973, 0.9945], ["Ga", 0.9847, 0.0723, 0.4191], ["Ta", 0.0348, 0.6563, 0.3752], ["O", 0.079, 0.586, 0.0582], ["O", 0.2022, 0.1852, 0.1901], ["O", 0.6253, 0.9696, 0.7986], ["O", 0.2851, 0.8512, 0.3037], ["O", 0.7294, 0.181, 0.6915], ["O", 0.0826, 0.3741, 0.6088]]}, "structure_after_r2scan": {"lattice_angstrom": [[12.131, -0.33, 0.104], [-0.33, 12.079, -0.108], [0.104, -0.108, 11.222]], "sites_fractional": [["O", 0.5736, 0.5306, 0.0714], ["O", 0.4652, 0.1757, 0.7511], ["O", 0.633, 0.6114, 0.859], ["O", 0.7813, 0.6305, 0.6704], ["Ga", 0.3169, 0.1796, 0.7362], ["Ga", 0.3578, 0.7515, 0.5758], ["Ga", 0.1022, 0.2893, 0.2506], ["Ga", 0.4795, 0.3471, 0.3171], ["O", 0.71, 0.5763, 0.436], ["O", 0.8239, 0.0383, 0.8507], ["O", 0.2097, 0.9751, 0.0692], ["Ga", 0.3376, 0.9058, 0.1517], ["Ta", 0.9694, 0.3548, 0.4971], ["O", 0.9967, 0.1623, 0.2315], ["Ga", 0.7328, 0.3481, 0.1424], ["Ga", 0.7291, 0.7108, 0.9337], ["Ga", 0.7398, 0.3263, 0.6751], ["O", 0.5805, 0.6464, 0.2832], ["O", 0.4369, 0.6718, 0.9709], ["Ga", 0.4424, 0.0704, 0.3534], ["O", 0.3066, 0.0516, 0.4295], ["Ga", 0.1169, 0.0558, 0.6893], ["O", 0.9657, 0.0206, 0.0566], ["Ga", 0.8927, 0.3633, 0.9299], ["O", 0.1535, 0.619, 0.3084], ["O", 0.0908, 0.0097, 0.5346], ["Ga", 0.7562, 0.928, 0.7351], ["O", 0.0417, 0.1752, 0.752], ["O", 0.1517, 0.2196, 0.3838], ["O", 0.0275, 0.9578, 0.7979], ["O", 0.7435, 0.3961, 0.9841], ["O", 0.3847, 0.3332, 0.1841], ["O", 0.4178, 0.7664, 0.7261], ["Ga", 0.1023, 0.0548, 0.1562], ["O", 0.3157, 0.3617, 0.5263], ["O", 0.3976, 0.4914, 0.7271], ["O", 0.2668, 0.8633, 0.5654], ["O", 0.3701, 0.1595, 0.9776], ["O", 0.463, 0.7716, 0.4562], ["Ga", 0.5905, 0.6786, 0.4557], ["Ga", 0.2786, 0.2154, 0.4669], ["Ga", 0.269, 0.6994, 0.2461], ["O", 0.1644, 0.4105, 0.164], ["Ta", 0.5212, 0.6657, 0.1211], ["O", 0.0951, 0.7947, 0.4373], ["O", 0.9737, 0.5526, 0.4883], ["O", 0.4836, 0.4687, 0.4128], ["O", 0.4763, 0.8287, 0.1603], ["Ga", 0.623, 0.9028, 0.1891], ["O", 0.2417, 0.0503, 0.7928], ["Ga", 0.1136, 0.3177, 0.748], ["Ga", 0.9029, 0.1681, 0.8165], ["Ta", 0.1979, 0.9265, 0.437], ["O", 0.9026, 0.9887, 0.3802], ["O", 0.7277, 0.8567, 0.2921], ["O", 0.2149, 0.7308, 0.86], ["O", 0.5051, 0.0206, 0.5535], ["O", 0.6175, 0.3764, 0.2509], ["Ga", 0.1354, 0.7288, 0.0006], ["Ga", 0.1143, 0.4502, 0.0132], ["O", 0.9508, 0.6739, 0.2327], ["Ta", 0.9113, 0.5718, 0.1117], ["O", 0.9526, 0.4235, 0.0735], ["Ga", 0.5501, 0.9026, 0.4696], ["O", 0.8409, 0.6316, 0.9896], ["O", 0.3856, 0.9127, 0.9462], ["O", 0.9482, 0.204, 0.4959], ["O", 0.4837, 0.3725, 0.9221], ["O", 0.6495, 0.7514, 0.0658], ["Ga", 0.311, 0.4584, 0.1414], ["O", 0.2728, 0.4784, 0.9818], ["O", 0.3042, 0.6105, 0.5332], ["O", 0.791, 0.4959, 0.2022], ["Ga", 0.2887, 0.0258, 0.9399], ["Ga", 0.3321, 0.1876, 0.1378], ["O", 0.37, 0.5935, 0.1988], ["O", 0.2576, 0.3046, 0.8073], ["Ga", 0.6633, 0.5208, 0.2936], ["O", 0.8843, 0.7407, 0.4444], ["O", 0.1127, 0.9955, 0.3046], ["O", 0.2549, 0.7632, 0.0959], ["O", 0.8033, 0.8319, 0.8597], ["O", 0.6629, 0.8138, 0.511], ["Ga", 0.6437, 0.5722, 0.6989], ["Ga", 0.6719, 0.0451, 0.9352], ["O", 0.8234, 0.4025, 0.5531], ["Ta", 0.8123, 0.8726, 0.4329], ["Ga", 0.5759, 0.0945, 0.6718], ["Ga", 0.8285, 0.5703, 0.5349], ["Ga", 0.3535, 0.4211, 0.8588], ["O", 0.5572, 0.9809, 0.3273], ["O", 0.7706, 0.215, 0.1823], ["O", 0.6305, 0.1839, 0.9469], ["Ta", 0.3635, 0.7683, 0.879], ["Ga", 0.8868, 0.1503, 0.1194], ["O", 0.5375, 0.5977, 0.5898], ["O", 0.8194, 0.9392, 0.5952], ["Ga", 0.62, 0.4626, 0.9214], ["O", 0.9143, 0.2177, 0.9743], ["O", 0.0057, 0.38, 0.339], ["O", 0.3894, 0.0587, 0.1944], ["O", 0.224, 0.1718, 0.6149], ["O", 0.8565, 0.306, 0.7767], ["Ga", 0.4987, 0.2225, 0.907], ["Ta", 0.3936, 0.4941, 0.5583], ["O", 0.0503, 0.3956, 0.8745], ["O", 0.6973, 0.98, 0.0711], ["O", 0.6472, 0.424, 0.7476], ["Ta", 0.9398, 0.9192, 0.9231], ["O", 0.4307, 0.2197, 0.3884], ["O", 0.0133, 0.8085, 0.9887], ["Ga", 0.0179, 0.095, 0.4023], ["Ta", 0.0245, 0.6672, 0.383], ["O", 0.0692, 0.5952, 0.0411], ["O", 0.1836, 0.1915, 0.135], ["O", 0.6227, 0.9845, 0.7842], ["O", 0.2853, 0.8471, 0.3048], ["O", 0.6922, 0.1869, 0.6434], ["O", 0.0787, 0.3814, 0.6105]]}, "run_times": ["r²SCAN and HSE06 on the channel's crystal in our DFT code (8 atoms): 52 s on 16 vCPUs (AMD EPYC).", "melt, quench and vibrations of the glass with PET-MAD, 6 runs (119 atoms): 1,304 to 4,100 s each on 4 vCPUs (AMD EPYC, Intel Xeon).", "r²SCAN relaxation of the glass in our DFT code, 6 runs (119 atoms): 457 to 924 s each on 16 vCPUs (AMD EPYC, Intel Xeon).", "levels of the glass in our DFT code, once with HSE06 and twice with dielectric-dependent PBE0, 6 runs (119 atoms): 410 to 1,255 s each on 16 vCPUs (AMD EPYC, Intel Xeon).", "melt and quench of the insulator on the channel with PET-MAD, 10 runs (273 atoms): 651 to 1,798 s each on 16 vCPUs (AMD EPYC, Intel Xeon).", "r²SCAN relaxation of the stack in our DFT code, 10 runs (273 atoms): 315 to 764 s each on 16 vCPUs (AMD EPYC, Intel Xeon)."]}